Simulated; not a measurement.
{"formula": "SrZnBi2", "space_group": "I4/mmm", "property": "Seebeck coefficient against doping and temperature", "of": {"carriers": "holes"}, "method": {"name": "Boltzmann equation at a constant relaxation time, on r²SCAN's bands with spin–orbit coupling and without rVV10", "program": "The DFT code and BoltzTraP2 26.3.1", "known_error": "In our tests on six undoped semimetals at 300 K, it had the wrong sign in four, and missed the measured coefficients by 9 to 177 μV/K. In later tests with the DFT code on ScAs and WSi₂, whose bands overlap by over 1 eV, it had the right signs, and missed their small coefficients by up to 7 μV/K. In our tests on 18 doped crystals with gaps under 1 eV in r²SCAN, it missed 76 measured coefficients by 24 μV/K in the median, and nine in ten by under 100."}, "notes": ["BoltzTraP2 interpolated the bands from 645 k-points that symmetry leaves distinct, and misses further points near the edges by about 6 meV.", "Each mass is that of one parabolic band with as many holes and the same conductivity or Seebeck coefficient. Those are of the holes alone, and count the undoped crystal's own among them.", "While one sign of carrier conducts, the coefficient depends on how the relaxation time changes with energy, and not on its length. The second set of values has scattering in proportion to the density of states, which in doped crystals missed measurements by more, nearly always falling short, and sometimes had the wrong sign. Among undoped semimetals it had the measured sign in CoSi, NbP, NbAs, TaAs and ScAs, but on r²SCAN's bands not in Fe₂VAl.", "Doping only moves the Fermi level in the static crystal's bands, which is crude at 10²¹ per cm³. Phonon drag and polarons are left out, and whether the crystal can be so doped or so heated isn't calculated."], "caution": "Some of these results are doubtful; see the notes after them.", "structure": {"cell": {"a": 4.539, "c": 22.73}, "sites": [["Sr", "4e", 0, 0, 0.1188], ["Zn", "4d", 0, 0.5, 0.25], ["Bi", "4c", 0, 0.5, 0], ["Bi", "4e", 0, 0, 0.3258]], "relaxed_in": "r²SCAN+rVV10", "starting_structure": "a calculated one from the Materials Project"}, "values": {"net_doping_per_cm3": [1e+18, 1e+19, 1e+20, 1e+21], "seebeck_coefficient_microvolt_per_K": {"300 K": [-33, -30, -6, 31], "600 K": [-46, -45, -32, 36], "900 K": [-51, -50, -44, 15]}, "seebeck_coefficient_with_scattering_by_density_of_states_microvolt_per_K": {"300 K": [9, 10, 21, -2], "600 K": [-29, -28, -20, 17], "900 K": [-51, -51, -45, 6]}, "seebeck_coefficient_by_axis_microvolt_per_K": {"a": {"300 K": [-34, -32, -7, 31], "600 K": [-48, -47, -34, 35], "900 K": [-53, -52, -46, 14]}, "c": {"300 K": [11, 13, 29, 24], "600 K": [17, 18, 25, 40], "900 K": [27, 27, 30, 43]}}, "conductivity_over_relaxation_time_1e18_per_ohm_m_s": {"300 K": [67, 67, 66, 130], "600 K": [100, 100, 100, 120], "900 K": [140, 130, 130, 130]}, "conductivity_over_relaxation_time_by_axis_1e18_per_ohm_m_s": {"a": {"300 K": [98, 97, 95, 190], "600 K": [150, 150, 150, 180], "900 K": [200, 200, 190, 190]}, "c": {"300 K": [6.3, 6.3, 6.6, 13], "600 K": [8.4, 8.4, 8.6, 12], "900 K": [9.7, 9.7, 9.9, 12]}}, "undoped_seebeck_coefficient_microvolt_per_K": {"300 K": -33, "600 K": -46, "900 K": -51}, "undoped_seebeck_coefficient_with_scattering_by_density_of_states_microvolt_per_K": {"300 K": 9, "600 K": -29, "900 K": -51}, "undoped_seebeck_coefficient_by_axis_microvolt_per_K": {"a": {"300 K": -34, "600 K": -48, "900 K": -53}, "c": {"300 K": 11, "600 K": 17, "900 K": 27}}, "undoped_conductivity_over_relaxation_time_1e18_per_ohm_m_s": {"300 K": 67, "600 K": 100, "900 K": 140}, "undoped_conductivity_over_relaxation_time_by_axis_1e18_per_ohm_m_s": {"a": {"300 K": 98, "600 K": 150, "900 K": 200}, "c": {"300 K": 6.3, "600 K": 8.4, "900 K": 9.7}}, "undoped_carriers_of_each_sign_per_cm3": {"300 K": 1.4e+20, "600 K": 2.7e+20, "900 K": 4.3e+20}, "fermi_level_below_the_valence_band_top_eV": {"300 K": [0.06, 0.07, 0.08, 0.21], "600 K": [0.07, 0.07, 0.08, 0.2], "900 K": [0.07, 0.07, 0.09, 0.19]}, "conductivity_mass_in_electron_masses": {"300 K": [0.11, 0.11, 0.12, 0.22], "600 K": [0.17, 0.17, 0.17, 0.25], "900 K": [0.22, 0.22, 0.23, 0.29]}, "seebeck_mass_in_electron_masses": {"300 K": [1.3, 1.3, 1.2, 1.1], "600 K": [1.2, 1.2, 1.2, 1.0], "900 K": [1.1, 1.1, 1.1, 1.0]}, "highest_power_factor_over_relaxation_time_1e10_W_per_m_K2_s": {"300 K": 16, "600 K": 16, "900 K": 2.8}, "doping_at_that_power_factor_per_cm3": {"300 K": 5e+20, "600 K": 1e+21, "900 K": 1e+21}, "seebeck_coefficient_at_that_power_factor_microvolt_per_K": {"300 K": 42, "600 K": 36, "900 K": 15}, "overlap_of_these_bands_eV": 0.1}, "ground_state": {"method": "r²SCAN+rVV10", "program": "dft", "energy_above_hull_meV_per_atom": 18, "magnetic_order": "none"}, "notes_on_the_results": {"notes": ["The undoped crystal's own electrons and holes change the coefficient by 10 μV/K or more up to 10²⁰ per cm³ at 300 K, up to 10²¹ at 600 K and up to 10²¹ at 900 K, and the second set's often at heavier doping and lower temperature too. Those values, of which some even have their sign reversed, hang on the overlap, and on giving electrons and holes the same relaxation time. r²SCAN can close a real gap. HSE06 gives these bands no gap.", "The bands have an overlap of 0.10 eV, against an overlap of 0.31 eV without spin–orbit coupling. A narrow gap or an overlap can change much with the method, and these results with it.", "Within 0.3 eV of their top, the valence bands have maxima at a point near k = (0.12, 0.12, 1) (4 valleys), at a point near k = (0.19, 0.19, 0.83) (4 valleys), at a point near k = (0.19, 0.19, 0) (4 valleys, 0.02 eV lower), at Γ (one valley, 0.09 eV lower) and further off at other points. Here k is in the reciprocal axes of the conventional cell. Valleys with a barrier of under 15 meV between them count as one.", "If the real crystal has a gap, even HSE06 may leave it too narrow or closed, since the structure was relaxed without one, which can move the bonds that set it.", "The undoped values hang on the overlap, and the coefficient above all on the assumption that electrons and holes have the same relaxation time. At 300 K the two sets disagree even in its sign, so the bands alone don't settle it.", "The values without an axis are for grains of all orientations side by side. It can conduct under 5% as well along c as it does at best, so the coefficient there is of little use, and a few carriers of the other sign can set it.", "The highest power factor is sought among the dopings of 10¹⁷ to 10²¹ per cm³ that give the coefficient the carriers' own sign, and leave the Fermi level within 0.5 eV of the overlap. At 600 and 900 K it is still rising at one of those limits. At 300, 600 and 900 K its coefficient is under 100 μV/K in size, so the carriers' own conduction of heat would leave a poor thermoelectric.", "The remaining notes are on the crystal's structure and ground state.", "Spin–orbit coupling takes the ground state's density of states at the Fermi level from 0.16 to 0.19 per eV per atom."]}, "run_times": {"this_property": ["r²SCAN single point, 2 runs (8 atoms): 7 s (49 k-points) and 18 s (512 k-points) on 4 vCPUs (AMD EPYC).", "r²SCAN single point with band energies, 3 runs (8 atoms, 243 k-points): from 20 s (bands at 40 k-points) to 23 s (bands at 87 k-points) on 4 vCPUs (AMD EPYC), summing to 65 s.", "r²SCAN single point with band energies (8 atoms, 243 k-points, bands at 313 k-points): 9 s on 16 vCPUs (AMD EPYC).", "r²SCAN+SOC single point with band energies, 4 runs (8 atoms, 243 k-points): from 17 s (bands at 30 k-points) to 98 s (bands at 265 k-points) on 16 vCPUs (AMD EPYC), summing to 3.5 min.", "BoltzTraP2, band interpolation and Boltzmann transport (8 atoms, 7 bands, 645 irreducible k-points): 17 s on 4 vCPUs (AMD EPYC).", "BoltzTraP2, band interpolation and search for valleys (8 atoms, 7 bands, 645 irreducible k-points): 18 s on 4 vCPUs (AMD EPYC).", "Together these used 67 vCPU-minutes."]}}